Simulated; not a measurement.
{"formula": "KMo(BO3)2", "space_group": "R-3", "property": "band gap", "method": {"name": "HSE06, without phonons or spin–orbit coupling", "program": "dft", "known_error": "In our one test on a magnet of a 4d or 5d metal HSE06's gap was about 2 eV wider than the measured one, and in 44 magnetic insulators of 3d metals it missed by 0.7 eV on average."}, "notes": ["Whether the gap is direct is judged in the zone of the magnetic cell, which is twice as large as the crystal's primitive cell and folds its bands.", "An atomic sphere holds only a third to three quarters of a 4d or 5d ion's spin.", "The remaining notes are on the crystal's structure and ground state.", "The gap in r²SCAN+U may be too narrow, but a U on Mo or W can also open a gap in a crystal that is really a metal.", "r²SCAN+U can choose the wrong magnetic order, or give one to a crystal that really has none.", "A U can give moments to a compound with one d electron that really has none, as it does the metal SrVO₃, and VO₂, whose ions really pair."], "caution": "Some of these results are doubtful; see the notes after them.", "structure": {"cell": {"a": 5.073, "c": 16.702}, "sites": [["K", "3a", 0, 0, 0], ["Mo", "3b", 0, 0, 0.5], ["B", "6c", 0, 0, 0.2314], ["O", "18f", 0.0268, 0.4674, 0.9006]], "relaxed_in": "r²SCAN+U (U = 2.7 eV on Mo)", "starting_structure": "a calculated one from the Alexandria database"}, "values": {"band_gap_eV": 1.68, "gap_type": "indirect", "least_direct_gap_eV": 1.87, "sizes_of_the_largest_moments_within_atomic_spheres_μB": {"Mo": 0.54}}, "ground_state": {"method": "r²SCAN+U", "program": "dft", "energy_above_hull_meV_per_atom": 71, "band_gap_eV": 1.28, "magnetic_order": "antiferromagnetic"}, "notes_on_the_results": {"notes": ["HSE06 can hold up moments and open a false gap in a compound of a 4d or 5d metal that is really a metal, as many ruthenates and molybdates are."]}, "run_times": {"this_property": ["HSE06 single point with band energies, 2 runs (20 atoms, 30 k-points, bands at 6 k-points, spin-polarised): 50 to 56 s each on 16 vCPUs (Intel Xeon).", "PBEsol+U single point, 2 runs (20 atoms, 18 k-points, spin-polarised): 10 to 12 s each on 4 vCPUs (Intel Xeon).", "PBEsol+U search for the lowest filling of the orbitals (20 atoms, 18 k-points, spin-polarised, light settings): 78 s on 4 vCPUs (Intel Xeon).", "Together these used 35 vCPU-minutes."]}}